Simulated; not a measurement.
{"formula": "CoMoF6", "space_group": "R-3", "property": "surface energy and band edges", "of": {"face": "(0 1 -1 2)", "termination": "half a plane of F, with 2 F at 1.35 Å and CoMo at 1.84 Å beneath it as cut"}, "method": {"name": "r²SCAN+U (U = 2.3 eV on Co and 2.7 eV on Mo) on a slab, with HSE06 for the band edges that are marked so", "program": "dft", "known_error": "Magnets with a gap are untested, and on ten faces of other crystals ionisation energies were on average 0.8 eV too low in r²SCAN and 0.4 eV off in HSE06, and up to 1.7 and 1.1 too low. No slab in those tests had a U."}, "notes": ["The slab was started in the crystal's magnetic order, and no other was tried at the face.", "The moments are sizes, for each element's outermost atoms, however deep those lie. Each is within a sphere whose radius is about 0.4 of its atom's shortest bond, so a change in that bond at the face changes the value by that alone.", "The cut leaves half of one plane on each side, and a face that ends in a whole plane can have very different values.", "The cut breaks 7.0 Co–F (2.03 Å) bonds per nm², for the two new faces together.", "The slab is bare and stoichiometric. A learned potential (PET-OMat) chose its cut and starting positions, from which r²SCAN+U relaxed it, with its middle held. A reconstruction may have been missed.", "The remaining notes are on the crystal's structure and ground state.", "The gap in r²SCAN+U may be too narrow, but a U on Mo or W can also open a gap in a crystal that is really a metal.", "r²SCAN+U can choose the wrong magnetic order, or give one to a crystal that really has none."], "caution": "Some of these results are doubtful; see the notes after them.", "values": {"surface_energy_J_per_m2": 0.34, "ionisation_energy_eV": 7.53, "electron_affinity_eV": 5.98, "ionisation_energy_hse06_eV": 7.76, "electron_affinity_hse06_eV": 5.69, "gap_at_face_eV": 1.55, "tensile_surface_stress_averaged_over_directions_N_per_m": 0.1, "outer_atoms_move_out_from_slab_middle_A": {"F": 0.01}, "moment_within_spheres_of_topmost_atoms_μB": {"Co": 2.59, "Mo": 1.0}, "their_moment_within_spheres_in_the_crystal_μB": {"Co": 2.65, "Mo": 1.12}}, "structure": {"cell": {"a": 5.131, "c": 14.027}, "sites": [["Co", "3a", 0, 0, 0], ["Mo", "3b", 0, 0, 0.5], ["F", "18f", 0.0103, 0.3758, 0.2501]], "relaxed_in": "r²SCAN+U (U = 2.3 eV on Co and 2.7 eV on Mo)", "starting_structure": "a guess, made by putting other elements into another crystal's structure, and relaxing or resizing it with learned potentials", "slab": {"atoms": 40, "thickness_A": 18.8, "surface_cell": {"a": 5.13, "b": 5.54, "gamma": 90.0}}}, "ground_state": {"method": "r²SCAN+U", "program": "dft", "energy_above_hull_meV_per_atom": 0, "magnetic_order": "ferrimagnetic", "kind_of_order_is_decided_in_this_method": false}, "notes_on_the_results": {"notes": ["Those differ slightly, which adds to the error of any difference between the runs, and can by itself fail a check.", "In HSE06 the crystal and the slab may have their open shells in different states, so its band edges are less sure.", "In the slab's middle, the orbitals that have a U started from the crystal's own filling. Near its faces they went on from a thinner slab's, which had started from that too. The free atoms were slightly shaken. Some or all of the outer Co and Mo ions ended in another filling than the crystal's. The outer ions' other fillings weren't searched, and one may lie lower.", "The remaining notes are on the crystal's structure and ground state.", "The magnetic order is undecided, since a last start reached a state below the one that is given, and no other orders were tried there.", "Relaxed from bonds that are long and short in turn from ion to ion, which the starting structure's symmetry forbids, the crystal reaches a state with opposed spins that lies 6.7 meV per Co or Mo atom below the state that is given, with a gap of about 1.7 eV. That shifts atoms by up to 0.05 Å, and the gain includes any tilts or other moves that come with it. So it would distort, and the values are the undistorted crystal's."]}, "run_times": {"this_property": ["The learned potential PET-OMat, first guess at the structure, which DFT may not use (8 atoms): 11 s on 4 vCPUs (AMD EPYC).", "The learned potential PET-OMat, screening and relaxations of candidate slabs, 3 runs (at most 96 atoms): from 1.9 min (1 face) to 6.3 min (14 faces) on 16 vCPUs, summing to 11 min.", "r²SCAN+U relaxation in a fixed cell, 11 runs (spin-polarised): from 19 s (8 atoms, 112 k-points, 5 steps) to 12 min (48 atoms, 8 k-points, cell with vacuum, 9 steps) on 16 vCPUs (Intel Xeon), summing to 32 min.", "r²SCAN+U single point, 5 runs (8 atoms, spin-polarised): from 19 s (112 k-points) to 54 s (288 k-points) on 4 vCPUs (Intel Xeon), summing to 2.5 min.", "r²SCAN+U single point, 11 runs (spin-polarised): from 12 s (16 atoms, 72 k-points) to 2.5 min (40 atoms, 36 k-points, cell with vacuum) on 16 vCPUs (Intel Xeon), summing to 13 min.", "r²SCAN+U single point with band energies, 2 runs (40 atoms, bands at 38 k-points, spin-polarised, cell with vacuum): 2.4 min (36 k-points) and 2.9 min (16 k-points) on 16 vCPUs.", "r²SCAN+U single point with band energies (8 atoms, 4×4×4 k-mesh, bands at 1 k-point, spin-polarised): 9 s on 4 vCPUs (Intel Xeon).", "HSE06 single point (8 atoms, 4×4×4 k-mesh, spin-polarised): 14 s on 16 vCPUs (AMD EPYC).", "HSE06 single point, 2 runs (24 atoms, spin-polarised, cell with vacuum): 27 min (16 k-points) and 28 min (9 k-points) on 16 vCPUs (Intel Xeon).", "r²SCAN+U single point, 2 runs (40 atoms, 16 k-points, spin-polarised, cell with vacuum): 10 to 25 min each on 16 vCPUs (Intel Xeon).", "r²SCAN+U relaxation in a fixed cell, 2 runs (24 atoms, spin-polarised, cell with vacuum): 7.4 min (16 k-points, 8 steps) and 30 min (12 k-points, 12 steps) on 16 vCPUs (Intel Xeon).", "r²SCAN+U relaxation in a fixed cell, with its SCF unconverged (24 atoms, 12 k-points, spin-polarised, cell with vacuum): 3.6 min on 16 vCPUs (Intel Xeon).", "Together these used 51 vCPU-hours.", "These runs were for 5 cuts of its faces together."]}}